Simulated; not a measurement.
{"formula": "Sc11Ru4", "space_group": "Fm-3m", "property": "a calculation that gave no result", "of": {"calculation": "the Boltzmann equation for a metal", "settings": {"spin-orbit": false, "functional": "r2SCAN"}}, "method": {"name": "An attempt at harmonic phonons and their coupling to the electrons by linear response in r²SCAN, without spin–orbit coupling, and then at the Boltzmann equation", "program": "dft"}, "structure": {"cell": {"a": 13.336}, "sites": [["Sc", "24e", 0.1974, 0, 0], ["Sc", "32f", 0.156, 0.156, 0.156], ["Sc", "32f", 0.3835, 0.3835, 0.3835], ["Ru", "4a", 0, 0, 0], ["Ru", "4b", 0.5, 0.5, 0.5], ["Ru", "24d", 0, 0.25, 0.25]], "relaxed_in": "r²SCAN", "starting_structure": "a calculated one from the Materials Project"}, "ground_state": {"method": "r²SCAN", "program": "dft", "energy_above_hull_meV_per_atom": 0, "magnetic_order": "none"}, "notes_on_the_results": {"notes": ["It was stopped before it finished."]}, "run_times": {"this_calculation": ["r²SCAN single point (30 atoms, 16 k-points): 10 s on 4 vCPUs (AMD EPYC).", "r²SCAN single point (30 atoms, 6×6×6 k-mesh): 15 s on 16 vCPUs (AMD EPYC).", "r²SCAN relaxation (30 atoms, 4×4×4 k-mesh, 2 steps): 11 s on 16 vCPUs (AMD EPYC).", "r²SCAN DFPT electron–phonon coupling with its ground state, Boltzmann resistivity and Eliashberg equations, unfinished (30 atoms, 32 k-points, 4-point q-mesh): 20 h on 60 vCPUs (Intel Xeon).", "Together these used 1200 vCPU-hours."]}}